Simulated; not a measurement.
{"formula": "La8Nb7O22", "space_group": "Ccc2", "property": "electric field gradients and quadrupole couplings", "method": {"name": "r²SCAN", "program": "dft", "known_error": "In our tests on 74 crystals, 83 quadrupole couplings of various elements lay typically 10% from the measured ones, and within 25% four times in five, though small ones can be far off."}, "notes": ["The gradients are for atoms at rest. Vzz is the tensor's principal value of largest size. A coupling is the size of eQVzz/h, for the isotope's tabulated quadrupole moment Q (Stone, IAEA, INDC(NDS)-0833, 2021). A site's number counts its element's sites in the structure's order."], "caution": "Some of these results are doubtful; see the notes after them.", "structure": {"cell": {"a": 19.369, "b": 20.21, "c": 5.052}, "sites": [["La", "8d", 0.0761, 0.1874, 0], ["La", "8d", 0.0761, 0.4375, 0.0065], ["La", "8d", 0.0765, 0.0622, 0.5155], ["La", "8d", 0.0769, 0.3127, 0.5213], ["Nb", "4c", 0.25, 0.25, 0.4211], ["Nb", "8d", 0.2486, 0.0361, 0.9208], ["Nb", "8d", 0.2483, 0.3212, 0.9207], ["Nb", "8d", 0.2493, 0.3931, 0.421], ["O", "8d", 0.047, 0.0627, 0.0092], ["O", "8d", 0.0468, 0.3125, 0.0088], ["O", "8d", 0.0474, 0.1873, 0.51], ["O", "8d", 0.0472, 0.4378, 0.5097], ["O", "8d", 0.1812, 0.2493, 0.7543], ["O", "8d", 0.1812, 0.3923, 0.7552], ["O", "8d", 0.1819, 0.0348, 0.2556], ["O", "8d", 0.1821, 0.1089, 0.7526], ["O", "8d", 0.1826, 0.3218, 0.2559], ["O", "8d", 0.1836, 0.4661, 0.2506], ["O", "8d", 0.1846, 0.1779, 0.2494]], "relaxed_in": "r²SCAN", "starting_structure": "a guess, made by putting other elements into another crystal's structure, and relaxing or resizing it with learned potentials"}, "values": {"sites": {"La1": {"Vzz_1e21_V_per_m2": -14.5, "asymmetry": 0.53, "isotope": "139La", "quadrupole_coupling_size_MHz": 72.1, "highest_NQR_line_MHz": 15.0}, "La2": {"Vzz_1e21_V_per_m2": 13.8, "asymmetry": 0.96, "isotope": "139La", "quadrupole_coupling_size_MHz": 68.5, "highest_NQR_line_MHz": 13.2}, "La3": {"Vzz_1e21_V_per_m2": 13.8, "asymmetry": 0.97, "isotope": "139La", "quadrupole_coupling_size_MHz": 68.7, "highest_NQR_line_MHz": 13.3}, "La4": {"Vzz_1e21_V_per_m2": -14.5, "asymmetry": 0.51, "isotope": "139La", "quadrupole_coupling_size_MHz": 72.3, "highest_NQR_line_MHz": 15.1}, "Nb1": {"Vzz_1e21_V_per_m2": 3.49, "asymmetry": 0.47, "Vzz_axis": "along a", "isotope": "93Nb", "quadrupole_coupling_size_MHz": 27.0, "highest_NQR_line_MHz": 4.42}, "Nb2": {"Vzz_1e21_V_per_m2": 3.09, "asymmetry": 0.64, "Vzz_axis": "at 56° to its shortest bond (to O)", "isotope": "93Nb", "quadrupole_coupling_size_MHz": 23.9, "highest_NQR_line_MHz": 3.85}, "Nb3": {"Vzz_1e21_V_per_m2": 2.73, "asymmetry": 0.52, "Vzz_axis": "at 60° to its shortest bond (to O)", "isotope": "93Nb", "quadrupole_coupling_size_MHz": 21.2, "highest_NQR_line_MHz": 3.45}, "Nb4": {"Vzz_1e21_V_per_m2": 3.39, "asymmetry": 0.57, "Vzz_axis": "at 52° to its shortest bond (to O)", "isotope": "93Nb", "quadrupole_coupling_size_MHz": 26.3, "highest_NQR_line_MHz": 4.26}, "O1": {"Vzz_1e21_V_per_m2": -2.62, "asymmetry": 0.13, "isotope": "17O", "quadrupole_coupling_size_MHz": 1.62, "highest_NQR_line_MHz": 0.485}, "O2": {"Vzz_1e21_V_per_m2": -2.55, "asymmetry": 0.2, "isotope": "17O", "quadrupole_coupling_size_MHz": 1.58, "highest_NQR_line_MHz": 0.469}, "O3": {"Vzz_1e21_V_per_m2": -2.68, "asymmetry": 0.22, "isotope": "17O", "quadrupole_coupling_size_MHz": 1.66, "highest_NQR_line_MHz": 0.492}, "O4": {"Vzz_1e21_V_per_m2": -2.68, "asymmetry": 0.13, "isotope": "17O", "quadrupole_coupling_size_MHz": 1.66, "highest_NQR_line_MHz": 0.495}, "O5": {"Vzz_1e21_V_per_m2": 1.17, "asymmetry": 0.52, "isotope": "17O", "quadrupole_coupling_size_MHz": 0.723, "highest_NQR_line_MHz": 0.207}, "O6": {"Vzz_1e21_V_per_m2": -1.3, "asymmetry": 0.98, "isotope": "17O", "quadrupole_coupling_size_MHz": 0.802, "highest_NQR_line_MHz": 0.213}, "O7": {"Vzz_1e21_V_per_m2": -1.78, "asymmetry": 0.73, "isotope": "17O", "quadrupole_coupling_size_MHz": 1.1, "highest_NQR_line_MHz": 0.304}, "O8": {"Vzz_1e21_V_per_m2": 1.25, "asymmetry": 0.29, "isotope": "17O", "quadrupole_coupling_size_MHz": 0.776, "highest_NQR_line_MHz": 0.229}, "O9": {"Vzz_1e21_V_per_m2": -2.14, "asymmetry": 0.6, "isotope": "17O", "quadrupole_coupling_size_MHz": 1.32, "highest_NQR_line_MHz": 0.374}, "O10": {"Vzz_1e21_V_per_m2": -1.44, "asymmetry": 0.81, "isotope": "17O", "quadrupole_coupling_size_MHz": 0.892, "highest_NQR_line_MHz": 0.243}, "O11": {"Vzz_1e21_V_per_m2": -1.92, "asymmetry": 0.22, "isotope": "17O", "quadrupole_coupling_size_MHz": 1.19, "highest_NQR_line_MHz": 0.353}}}, "ground_state": {"method": "r²SCAN", "program": "dft", "energy_above_hull_meV_per_atom": 1, "magnetic_order": "none"}, "notes_on_the_results": {"notes": ["By Löwdin's projections, Nb1's d orbitals hold 3.72 electrons, and dxy + dx²−y² − (dxz + dyz)/2 − dz² is +0.21, with z along the axis of Vzz; Nb2's d orbitals hold 3.71 electrons, and dxy + dx²−y² − (dxz + dyz)/2 − dz² is +0.18, with z along the axis of Vzz; Nb4's d orbitals hold 3.72 electrons, and dxy + dx²−y² − (dxz + dyz)/2 − dz² is +0.20, with z along the axis of Vzz. These counts move charge from anions to cations, so they compare only between sites with like neighbours, and to about 0.03 electron. A positive imbalance makes Vzz more positive, but uneven p orbitals, which aren't counted, often outweigh it.", "At La1, La2, La3, La4, O1, O2, O3, O4, O5, O6, O7, O8, O9, O10 and O11, a coarser mesh of k-points may change the gradient by up to a quarter, or by 0.04 × 10²¹ V/m² where it is small.", "Where the asymmetry is near 1, Vzz's sign and axis say little."]}, "run_times": {"this_property": ["r²SCAN single point with electric field gradients, 2 runs (74 atoms): 82 s (56 k-points) and 1.7 min (108 k-points) on 16 vCPUs (AMD EPYC).", "r²SCAN single point (74 atoms, 90 k-points): 3.6 min on 16 vCPUs (AMD EPYC).", "Together these used 1.8 vCPU-hours."]}}